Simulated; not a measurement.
{"formula": "TlInTe2", "space_group": "I4/mcm", "property": "band gap under pressure", "method": {"name": "r²SCAN+rVV10, from cells of slightly less and more volume with the shape and atoms relaxed, at 0 K", "program": "dft", "known_error": "In our tests of r²SCAN on nine mostly stiff crystals without moments, the gap's dE/d ln V was on average 1.0 eV from the measured one and its dE/dP 7 meV per GPa, though a soft crystal's error per GPa can be many times that."}, "notes": ["The slopes leave out spin–orbit coupling, which can change them.", "The remaining notes are on the crystal's structure and ground state.", "Without spin–orbit coupling, a narrow gap in r²SCAN+rVV10 of a compound of Sb, Te, Hg or Tl can be too wide as well as too narrow."], "structure": {"cell": {"a": 8.524, "c": 7.22}, "sites": [["Tl", "4a", 0, 0, 0.25], ["In", "4b", 0, 0.5, 0.25], ["Te", "8h", 0.1803, 0.6803, 0]], "relaxed_in": "r²SCAN+rVV10", "starting_structure": "a measured one from the Crystallography Open Database"}, "values": {"gap_slope_with_pressure_meV_per_GPa": -177, "gap_slope_with_log_volume_eV": 4.69, "least_direct_gap_slope_with_log_volume_eV": 2.98, "hydrostatic_bulk_modulus_GPa": 26.5}, "measured": ["The measured bulk modulus is 19.4 ± 1.2 GPa, fitted with a pressure derivative of 7.30, at 300 K, by x-ray diffraction under pressure, on a thin pellet (Yesudhas et al., arXiv:2003.09804, 2020).", "A bulk modulus that is fitted to volumes under pressure depends on how fast the fit lets it rise with pressure, and can be off by several per cent. At room temperature it also tends to lie below its value at 0 K.", "Measured: bulk modulus 19.4 GPa (tetragonal TlSe-type (B37), powder, high-pressure synchrotron XRD)."], "ground_state": {"method": "r²SCAN+rVV10", "program": "dft", "energy_above_hull_meV_per_atom": 0, "band_gap_eV": 0.71, "band_gap_with_spin_orbit_eV": 0.62, "magnetic_order": "none"}, "notes_on_the_results": {"notes": ["With 2% less and more volume (steps of 0.02 in ln V), and the shape and atoms relaxed, the pressure changes by +0.56 and −0.50 GPa, which is a bulk modulus of 26.5 GPa. Each 1% of volume changes a by 0.40% and c by 0.21%.", "The r²SCAN+rVV10 gap changes by −96 meV when squeezed and by +92 meV when stretched, so dE/d ln V is 4.69 eV and dE/dP is −177.0 meV per GPa.", "The least direct gap changes by −60 meV when squeezed and by +59 meV when stretched, so its dE/d ln V is 2.98 eV and its dE/dP is −112.6 meV per GPa."]}, "run_times": {"this_property": ["r²SCAN+rVV10 relaxation in a fixed cell, 5 runs (8 atoms, 144 k-points): from 7 s (1 step) to 12 s (3 steps) on 16 vCPUs (AMD EPYC), summing to 42 s.", "r²SCAN+rVV10 single point with band energies, 3 runs (8 atoms): from 9 s (32 k-points, bands at 15 k-points) to 14 s (5×5×5 k-mesh, bands at 31 k-points) on 4 vCPUs (AMD EPYC), summing to 34 s.", "Together these used 13 vCPU-minutes."]}}